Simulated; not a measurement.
{"formula": "Ra2LaCu2TaO8", "space_group": "P4/mmm", "property": "orbital make-up of the electronic states", "method": {"name": "r²SCAN+U (U = 3 eV on Cu), with Löwdin's projections of the states", "program": "our DFT code", "known_error": "In our tests on eleven compounds of Cr to Ni, VASP's U, which acts on other orbitals than our DFT code's, gave the d states 1 to 9 points more of the valence edge, in one made the lowest empty state another band's, and moved the d states' centre up by up to 0.4 eV and the anion's p down by up to 0.6 in the five where those were compared, while another choice of orbitals often changes a share by 10 to 60% of itself."}, "notes": ["Our DFT code projects the states on free atoms' orbitals, made orthogonal by Löwdin's method, and our own script averages over energy, so counts and shares are approximate.", "A shell's centre is the mean energy of the middle 80% of its filled states, over all its element's atoms, and its marks are the means around their 10% and 90% points. Its count includes its share of the bonds, so a formally empty shell has one too.", "What a shell has below the lowest energy that is counted, as in the 2s bands of N, O and F, is left out, so its count can be short.", "Energies are from the valence-band top, and states are counted down to −12 eV. A shell may have gaps between its marks, so its centre is a mean and needn't be a level. Weight in a distant band can pull a mark far out, and the centre too.", "The U lowers the filled states of the shell that it acts on and raises the empty ones, so these figures depend on its size.", "The shares of the highest filled and the lowest empty state are means over any states that are degenerate with them. Those within 0.3 eV can differ, since a flatter band nearby can outweigh that state.", "The rest of the states lies in shells that aren't named, such as most elements' outer s, or in no orbital, as between the atoms. Most metals' empty p shells aren't projected on, so their neighbours' counts and shares take in part of that weight.", "The empty d shell of Ra is projected on for the shares, and not for the counts.", "The d shells of Ra and La are wide enough to take in part of the neighbours' states, so their weight in the filled states can be too high.", "The f shell of La is empty in the free atom, so its count is mixed in from other states, and its weight in the filled states depends much on the projection.", "These states are calculated without spin–orbit coupling, which would split Ta 5d.", "The remaining notes are on the crystal's structure and ground state.", "Nearly all the compounds of Ra from which the hull is built are copies of like elements' compounds, so a missing competing phase is likelier than usual.", "In our tests on ten oxides and oxychlorides of divalent Cu, the gap in r²SCAN with a U missed measured ones by 0.4 eV on average, and was from 1.0 too narrow to 0.4 too wide.", "r²SCAN+U can choose the wrong magnetic order, or give one to a crystal that really has none."], "caution": "The crystal's structure or ground state is in some doubt; see the notes after the results.", "values": {"filled_shells": {"La 5d": {"electrons_per_atom": 1.2, "centre_eV": -2.61, "lower_mark_eV": -5.1, "upper_mark_eV": -1.1}, "La 4f": {"electrons_per_atom": 0.2, "centre_eV": -1.37, "lower_mark_eV": -4.0, "upper_mark_eV": -0.5}, "Cu 3d": {"electrons_per_atom": 9.3, "centre_eV": -3.54, "lower_mark_eV": -5.0, "upper_mark_eV": -1.4}, "Ta 5d": {"electrons_per_atom": 2.4, "centre_eV": -3.96, "lower_mark_eV": -6.4, "upper_mark_eV": -2.2}, "O 2p": {"electrons_per_atom": 5.1, "centre_eV": -2.19, "lower_mark_eV": -4.8, "upper_mark_eV": -0.6}}, "shares_within_0.3_eV_of_the_valence_band_top_percent": {"O 2p": 76, "Cu 3d": 18, "La 4f": 1, "La 5d": 1, "the rest": 4}, "shares_within_0.3_eV_of_the_conduction_band_bottom_percent": {"Cu 3d": 66, "O 2p": 19, "La 5d": 1, "La 4f": 1, "the rest": 13}, "shares_of_the_highest_filled_state_percent": {"O 2p": 77, "Cu 3d": 18, "La 4f": 1, "La 5d": 1, "the rest": 3}, "shares_of_the_lowest_empty_state_percent": {"Cu 3d": 70, "O 2p": 13, "La 5d": 1, "La 4f": 1, "the rest": 15}}, "structure": {"cell": {"a": 4, "c": 12.341}, "sites": [["Ra", "2g", 0, 0, 0.3059], ["La", "1a", 0, 0, 0], ["Cu", "2h", 0.5, 0.5, 0.1421], ["Ta", "1d", 0.5, 0.5, 0.5], ["O", "2e", 0, 0.5, 0.5], ["O", "2h", 0.5, 0.5, 0.3408], ["O", "4i", 0, 0.5, 0.126]], "relaxed_in": "r²SCAN+U (U = 3 eV on Cu)", "starting_structure": "a guess, made by putting other elements into another crystal's structure, with its cell estimated from like compounds, by learned potentials and a fit to DFT's volumes"}, "ground_state": {"method": "r²SCAN+U", "program": "our DFT code", "energy_above_hull_meV_per_atom": 0, "magnetic_order": "antiferromagnetic"}, "notes_on_the_results": {"notes": ["The remaining notes are on the crystal's structure and ground state.", "The electrons with a U may settle in several states, and this is the lowest that a search found in this cell."]}, "run_times": {"this_property": ["Our DFT code, r²SCAN+U single point with density of states, 2 runs (28 atoms, 5×5×5 k-mesh, 10×10×10 k-mesh for the density of states, spin-polarised): 3.8 to 4.1 min each on 16 vCPUs (Intel Xeon).", "Of these, the runs added for the analysis of the shells (methods run: r²SCAN+U) used 65 vCPU-minutes.", "Of these, the runs added for the analysis of the band edges (methods run: r²SCAN+U) used 61 vCPU-minutes.", "A calculation may also rest on runs that weren't added for it."]}}